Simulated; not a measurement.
{"formula": "C2H8NO6P", "space_group": "P2_1/c", "property": "band gap", "method": {"name": "HSE06, without phonons or spin–orbit coupling, but for the values that name the coupling", "program": "dft", "known_error": "In our tests on crystals of molecules or rare-gas atoms, HSE06's gap was 2 to 4.6 eV narrower than our G₀W₀'s and 3.8 narrower than one measured band gap, though 0.3 above one edge of absorption."}, "notes": ["Coordinates of k are in the reciprocal axes of the conventional cell."], "structure": {"cell": {"a": 4.45, "b": 19.75, "c": 7.822, "beta": 109.32}, "sites": [["C", "4e", 0.0214, 0.1025, 0.1329], ["C", "4e", 0.0234, 0.0544, 0.2831], ["H", "4e", 0.114, 0.1028, 0.9107], ["H", "4e", 0.1389, 0.5131, 0.2798], ["H", "4e", 0.2501, 0.7047, 0.225], ["H", "4e", 0.2244, 0.7274, 0.5925], ["H", "4e", 0.262, 0.0331, 0.3439], ["H", "4e", 0.3497, 0.595, 0.821], ["H", "4e", 0.5105, 0.715, 0.1098], ["H", "4e", 0.4729, 0.2345, 0.7107], ["P", "4e", 0.1527, 0.1234, 0.5836], ["O", "4e", 0.0291, 0.632, 0.785], ["O", "4e", 0.0907, 0.9162, 0.5842], ["O", "4e", 0.1056, 0.6583, 0.3907], ["O", "4e", 0.1649, 0.0758, 0.0273], ["O", "4e", 0.2627, 0.1878, 0.5218], ["O", "4e", 0.4378, 0.0732, 0.6654], ["N", "4e", 0.378, 0.7392, 0.1785]], "relaxed_in": "r²SCAN+rVV10", "starting_structure": "a measured one from the Crystallography Open Database"}, "values": {"band_gap_eV": 7.15, "gap_type": "direct", "valence_top_at": "zone-boundary point k = (0.5, 0, 0)", "conduction_bottom_at": "zone-boundary point k = (0.5, 0, 0)", "least_direct_gap_eV": 7.15, "band_gap_with_spin_orbit_eV": 7.15}, "ground_state": {"method": "r²SCAN+rVV10", "program": "dft", "energy_above_hull_meV_per_atom": 79, "band_gap_eV": 5.79, "magnetic_order": "none"}, "notes_on_the_results": {"notes": ["The conduction bands are as low at a point near k = (0.46, 0, −0.26), to within 0.01 eV.", "Spin–orbit coupling doesn't change the gap in r²SCAN on this structure, and so is taken not to change HSE06's."]}, "run_times": {"this_property": ["HSE06 single point with band energies (72 atoms, 12 k-points, bands at 7 k-points): 43 s on 32 vCPUs (Intel Xeon).", "r²SCAN single point, 2 runs (72 atoms): 12 s (18 k-points) and 30 s (56 k-points) on 16 vCPUs (Intel Xeon).", "r²SCAN single point with band energies, 2 runs (72 atoms, 18 k-points): 33 s (bands at 53 k-points) and 52 s (bands at 33 k-points) on 16 vCPUs (Intel Xeon).", "r²SCAN+SOC single point with band energies (72 atoms, 18 k-points, with a search for the band edges over many further k-points): 69 s on 16 vCPUs (Intel Xeon).", "Together these used 75 vCPU-minutes.", "Of these, the runs added for a study of the band edges with spin–orbit coupling (methods run: r²SCAN, r²SCAN+SOC) used 52 vCPU-minutes.", "A calculation may also rest on runs that weren't added for it."]}}